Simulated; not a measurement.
{"formula": "Sc5SbS4", "space_group": "Immm", "property": "optical response and colour of a metal", "method": {"name": "r²SCAN", "program": "dft", "known_error": "In our tests on 21 metals, its reflectance near 633 nm missed the measured one by 4 percentage points in the median, but by 19 to 28 in copper, TiN and AuAl₂, and in an earlier test by 38 in VN."}, "notes": ["The spectrum is that of independent particles, without local fields or spin–orbit coupling. The free electrons' damping isn't calculated, but taken as 0.1 eV. The transitions between bands are smeared by 0.1 eV, and their lifetimes, which would smooth peaks and dips, are left out.", "A reflectance is a flat surface's at normal incidence, and the colour is that of its mirror reflection in daylight. They and ε are means over polarisations. The film is free-standing and has that mean ε, and the sunlight is AM1.5G. The sphere is far smaller than the wavelength, and a value for a range is a mean over photon energy.", "The lowest plasmon is taken as the first energy at which ε₁ rises through zero with an ε₂ under 2, or under 5 if that zero is sharp. The strongest peak of energy loss can lie far higher. Over 8 eV ε₁ often grazes zero, so the plasmon can be many eV wide, and another zero could have counted. Its energy hasn't been tested against measurement."], "values": {"unscreened_plasma_energy_of_free_electrons_eV": 4.71, "least_unscreened_plasma_energy_over_polarisations_eV": 3.56, "polarisation_of_plasmon_and_onset": "along b", "lowest_plasmon_eV": 18.97, "interband_onset_eV": null, "reflectance_percent": {"450 nm": 23, "550 nm": 28, "633 nm": 36, "650 nm": 41}, "permittivity_at_633_nm": {"ε1": -1.3, "ε2": 4.1}, "interband_ε2": {"0.5 eV": 38, "0.75 eV": 20, "1 eV": 9.7, "1.25 eV": 6.5, "1.5 eV": 4.5, "2 eV": 3.8, "3 eV": 5.3, "5 eV": 5.9}, "plasmonic_quality_−ε1/ε2_at_633_nm": 0.31, "colour_CIELAB": {"L*": 60, "a*": 4, "b*": 8, "C*": 9}, "sunlight_absorbed_by_an_opaque_piece_percent": 45, "daylight_through_a_10_nm_film_percent": 63, "width_of_hyperbolic_range_eV": 0.0, "absorption_of_a_small_sphere_in_water_um2_per_um3": {"400 to 700 nm": 28, "700 to 1350 nm": 15}, "mean_interband_ε2_from_800_to_2500_nm": 14}, "structure": {"cell": {"a": 3.765, "b": 5.403, "c": 18.924}, "sites": [["Sc", "2a", 0, 0, 0], ["Sc", "4i", 0, 0, 0.1996], ["Sc", "4i", 0, 0, 0.3869], ["Sb", "2d", 0.5, 0, 0.5], ["S", "4j", 0.5, 0, 0.1017], ["S", "4j", 0.5, 0, 0.2947]], "relaxed_in": "r²SCAN", "starting_structure": "a calculated one from the Alexandria database"}, "ground_state": {"method": "r²SCAN", "program": "dft", "energy_above_hull_meV_per_atom": 77, "magnetic_order": "none"}, "notes_on_the_results": {"notes": ["The free electrons' plasma energy is 4.71 eV (5.0 along a, 5.4 along b and 3.6 along c). The plasmon is given for light polarised along b, where the crystal conducts best. That polarisation's ε₁ first rises through zero at 1.96 eV, but with an ε₂ of 3.6 that is too damped to count as a plasmon. With such a loss a zero counts only if its width is under a fifth of its energy, and this one's width is 0.69 eV. The lowest zero that is sharp, or has little loss, is the plasmon at 18.97 eV.", "Up to 8 eV, the mean ε₂ of the transitions between bands has local peaks of 5.6 at 3.4 eV and 7.0 at 6.1 eV. For light polarised along b, the ε₂ of the transitions between bands is already over 1 at 0.3 eV, the lowest energy that is looked at, so no onset is given. A clear window, in which it stays under 1 just above the plasmon, is looked for only where the plasmon lies under 5 eV.", "At 633 nm, by axis, ε is −1.7 + 3.4i along a, 0.02 + 3.6i along b and −2.1 + 5.4i along c. Depending on the polarisation, it reflects 40% along a, 26% along b and 43% along c, a contrast of 17 points.", "Between 0.5 and 5 eV, a small sphere of it in water absorbs with its most prominent peak at 1.86 eV, where its cross-section for each volume is 42 μm² per μm³ and ε is −3.1 + 3.7i for the polarisation that absorbs most. The sphere's plasmon needs ε₁ near −3.5 and a small ε₂.", "From 1.96 eV to 2.49 eV, ε₁ is negative for one polarisation and positive for another, and that is the widest of several such stretches. But to count as hyperbolic it has to be larger in size than ε₂ in both, and no such range is 0.05 eV wide. Within that stretch it comes nearest at 2.04 eV, where ε is −0.67 + 3.4i along a, 0.87 + 3.6i along b and −1.3 + 5.4i along c."]}, "run_times": {"this_property": ["r²SCAN single point with independent-particle optics (10 atoms, 336 k-points, 81 empty bands): 81 min on 4 vCPUs (AMD EPYC)."]}}